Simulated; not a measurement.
{"formula": "Sc4PtCu2Zn", "space_group": "R-3m", "property": "Bader charges", "method": {"name": "r²SCAN, with Bader's analysis of the density", "program": "our DFT code", "known_error": "In our tests on over 100 crystals, our DFT code's and VASP's mean charges of an element differed by 0.01 e in the median, and by about 0.3 e at most, in perchlorates, where our DFT code's match a calculation with all the electrons."}, "notes": ["Sites are numbered by element in the order of the structure's list, and are given only where an element's atoms differ by 0.05 e or more.", "A Bader charge is not an oxidation state: in a salt it's usually smaller, and in an alloy it also counts how the atoms share the space.", "Our own script averages the atoms' charges, and gives any maximum of the density on a bond between two like atoms of a non-metal or metalloid to those atoms.", "Electrons between the atoms, as in an electride, count as an atom's unless the density has a maximum there.", "The values leave out spin–orbit coupling."], "values": {"mean_charges_e": {"Sc": 1.54, "Pt": -2.36, "Cu": -1.25, "Zn": -1.29}, "charges_of_unlike_sites_e": {"Sc1": 1.51, "Sc2": 1.56}, "mean_basin_volumes_Å3": {"Sc": 11.3, "Pt": 29.7, "Cu": 21.2, "Zn": 22.7}}, "structure": {"cell": {"a": 4.622, "c": 22.725}, "sites": [["Sc", "6c", 0, 0, 0.1228], ["Sc", "6c", 0, 0, 0.3734], ["Pt", "3a", 0, 0, 0], ["Cu", "6c", 0, 0, 0.2447], ["Zn", "3b", 0, 0, 0.5]], "relaxed_in": "r²SCAN", "starting_structure": "a calculated one from the Alexandria database"}, "ground_state": {"method": "r²SCAN", "program": "our DFT code", "energy_above_hull_meV_per_atom": 0, "magnetic_order": "none"}, "run_times": {"this_property": ["Our DFT code, r²SCAN single point with Bader charges (8 atoms, 784 k-points): 24 s on 4 vCPUs (AMD EPYC)."]}}